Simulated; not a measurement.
{"property": "binding of a point defect to a dislocation", "host": "InP", "host_structure": "zinc-blende", "dislocation": "Lomer edge dislocation", "burgers_vector": "1/2⟨110⟩, 4.18 Å long", "line": "⟨110⟩", "glide_plane": "{001}", "core": "P core", "form": "5/7 ring (rings as seen along the line)", "defect": "Cr in place of In", "series": ["Substitutes for In, and its vacancy, at the Lomer edge dislocation (P core) in InP, by defect", "Cr in place of In at the dislocations of InP, by dislocation"], "definition": "The defect's energy in the perfect crystal less that at its best place found at the core, each over the same cell without it, so that a positive value means attraction. The defect is defined by the atoms added and removed, and may take any shape. The main value has the Fermi level at the middle of each method's own gap, and on each side the charge that HSE06 makes stable there, among those found. The cores' own bands keep their filling.", "cell": "A periodic cell of 560 atoms, 16.7 Å long along the line, has two straight dislocations of opposite sign. Each lies 21 Å from the nearest other, and the cell was strained to cancel its mean stress, except along the line. The two cores are chemically unlike, and can carry opposite charges, which shifts each one's electrostatic potential. One dislocation takes the defect.", "method": "Plane-wave PAW DFT in our DFT code, at 0 K, with no vibrations or spin–orbit coupling. Every run has a cutoff of 330 eV (the middle of its fade, and below the program's default for many elements) and Gaussian smearing of 0.01 eV. r²SCAN relaxed the structures, at its own lattice. The values in HSE06 and a dielectric-dependent r²SCAN hybrid (10.3% exact exchange, which is 1/ε∞ in r²SCAN) are single points on those. Each supercell's energy follows our DFT code's search for lower electronic states, magnetic ones included. The reference is a perfect supercell of 576 atoms with the same length along the line. Forces are under 0.02 eV/Å, at the k-point (¼, ¼, ¼). Charged cells have Kumagai and Oba's correction, with r²SCAN's static permittivity (a mean of 12.7), and the two cells are aligned by the potential at the atoms farthest from the cores. A charge counts only where our own test finds its carriers bound to the defect, and not spread through the cell or along a core. A carrier that only a hybrid's own relaxation would trap is missed.", "search": "At the core the learned potential PET-OMat made 55 relaxations, from unlike sites and from random leaps. At each charge of the main search another learned potential relaxed 35 starts. DFT relaxed 11 structures: the lowest of those and some sites picked for their strain or bonding, and at other charges its own lowest and some with a bond opened. The perfect crystal was searched likewise, with 4 in DFT.", "known_errors": "This kind of calculation missed its small check against measurements. In Si, r²SCAN binds neutral O 44% and neutral B 90% more strongly than measured, and neutral Au 53% more weakly, though measurements average over sites. A weaker check of sites, mostly against images of nitride alloys, passed with 9 of 10: in eight cases in GaN, AlN and diamond (four from one experiment) r²SCAN puts the solute on the observed side of the core, as its size alone would, and in GaN it picks the dislocation that gathers more Al, but not the one that gathers more Mg. Binding energies in other hosts, and the charge levels, are unchecked. In 15 repeats, a cell with 1.8 times the atoms changed r²SCAN's binding by 0.025 eV (3%) on average, and by up to 0.08 eV (20%) for a charged dopant in GaAs. In 5, a longer line changed it by 0.016 eV (1%) on average. In 29 random cases, two searches from different seeds, one twice as wide and neither with exchanges of atoms, gave main values within 0.05 eV in 25. For a vacancy and an interstitial in SiC they differed by 0.6 and 0.7 eV (19 and 66%). In 6 cases the energy at some charge differed by over 0.1 eV, so the other charges and the levels are less sure. On 67 bindings in 14 semiconductors, r²SCAN in VASP differed by 0.024 eV (2%) on average, and at most by 0.18 eV (43%), for Cu in InP. That leaves out five in which VASP ended in another spin state, and those in which it gave no value. In 58 tests of r²SCAN, PBEsol and RPBE on small cells, these settings gave forces within 0.5% of those at 600 eV with the default cores.", "doubts": ["Some of these results are doubtful; see the notes after them."], "charge": {"at_the_core": 0, "in_the_perfect_crystal": 0}, "binding_energy_eV": {"r²SCAN": 0.65, "HSE06": 0.65, "dielectric-dependent r²SCAN hybrid": 0.64}, "by_charge": {"+1": {"r²SCAN at the core": "4 P at 2.26–2.27 Å, 2.0 μB, but not stable while the clean core is neutral, so the core itself may hold these carriers", "r²SCAN in the perfect crystal": "4 P at 2.34 Å, 2.0 μB"}, "0": {"r²SCAN at the core": "4 P at 2.31 Å, 3.0 μB", "r²SCAN in the perfect crystal": "4 P at 2.39–2.41 Å, 3.0 μB", "binding_eV": {"r²SCAN": 0.65, "HSE06": 0.65}}, "−1": {"r²SCAN at the core": "4 P at 2.32–2.45 Å, 4.0 μB", "r²SCAN in the perfect crystal": "4 P at 2.41–2.45 Å, 4.0 μB"}, "−2": {"r²SCAN at the core": "not calculated", "r²SCAN in the perfect crystal": "4 P at 2.43 Å, 5.0 μB, and metastable, as freeing carriers to a band gains 0.40 eV"}}, "charge_levels": {"about": "Transitions between the charges that count, in eV above the perfect crystal's valence edge, so with no shallow, hydrogen-like ones. HSE06 has only the charges that r²SCAN makes stable, or nearly so, in or near its gap, at the core or in the crystal. The core's are given only within the window in which the clean core stays neutral, as judged by the clean array's bands and by opening a bond to trap two carriers.", "r²SCAN": {"crystal's_gap": 1.03, "in_the_perfect_crystal": {"+1/0": 0.33, "0/−1": 0.84}, "window": [0.37, 0.61], "at_the_core": "none found", "binding_eV_with_the_Fermi_level_at_the_window's_ends": [0.66, 0.65]}, "HSE06": {"crystal's_gap": 1.36, "in_the_perfect_crystal": {"+1/0": 0.22, "0/−1": 0.8}, "window": [0.44, 0.91], "at_the_core": {"0/−1": 0.71}, "binding_eV_with_the_Fermi_level_at_the_window's_ends": [0.65]}}, "by_place": {"about": "r²SCAN's binding at each unlike place that it relaxed, with the charge 0 there and in the perfect crystal. It leaves out 1 where the defect didn't hold that charge or the other dislocation changed, which may be lower. ", "columns": ["x from the core's middle (Å)", "y", "the clean site's volume (% over the crystal's)", "nearest atoms", "binding (eV)"], "rows": [[0.0, 4.6, -8.1, "4 P at 2.31 Å", 0.65], [-1.9, 1.6, -5.1, "4 P at 2.30–2.42 Å", 0.62], [-10.3, 7.1, -0.2, "4 P at 2.36–2.42 Å", 0.18, "between the dislocations"]]}, "structures_in_r²SCAN": {"about": "Of the main states. Atoms are given in Å from the guest, with z along the line, and at the core y normal to {001}. The crystal's nearest neighbours are 2.56 Å apart. A Löwdin charge depends on its basis, and suits only a comparison of the two places.", "clean_core": {"period_ang": 4.18, "in_8.35_ang_of_line": {"rings_of_3_4_5_or_7_atoms": {"5": 4, "7": 4}, "atoms_without_their_four_usual_neighbours": {"P bonded to 3 In and 1 P": 4}}, "shortest_and_longest_bonds_ang": {"In–P": [2.47, 2.72], "P–P": [2.23, 2.23]}, "least_and_greatest_bond_angle_deg": [92, 129]}, "at_the_core": {"ang_from_the_core's_middle": 4.6, "side": "the extra half-plane's (compressed)", "clean_site's_Voronoi_volume_percent_over_the_crystal's": -8.1, "clean_site's_neighbours": {"P": 4}, "nearest_atoms": "4 P at 2.31 Å", "ang_off_its_site": 0.2, "host_atoms_that_moved_over_0.3_bonds": 0, "Lowdin_charge_e": 0.87, "moment_added_to_the_cell_muB": 3.0, "guest's_Hirshfeld_moment_muB": 2.79, "atoms": ["Cr 0.00 0.00 0.00", "P 0.00 -1.01 -2.07", "P 0.00 -1.02 2.07", "P -1.88 1.35 0.00", "P 1.88 1.35 0.00", "In 1.75 -2.80 -2.08", "In -1.75 -2.80 2.08", "In 1.75 -2.80 2.08", "In -1.75 -2.80 -2.08", "In -3.93 -0.11 0.00", "In 3.93 -0.11 0.00", "In -2.06 2.82 2.05", "In 2.06 2.82 2.05", "In 2.06 2.82 -2.05", "In -2.06 2.82 -2.05", "In 0.00 0.20 -4.23", "In 0.00 0.20 4.24", "P 1.12 -4.21 0.00", "P -1.12 -4.21 0.00"]}, "in_the_perfect_crystal": {"nearest_atoms": "4 P at 2.39–2.41 Å", "ang_off_its_site": 0.08, "host_atoms_that_moved_over_0.3_bonds": 0, "Lowdin_charge_e": 0.93, "moment_added_to_the_cell_muB": 3.0, "guest's_Hirshfeld_moment_muB": 2.98, "relaxation_volume_from_the_cell's_pressure_ang3": -12.3, "atoms": ["Cr 0.00 0.00 0.00", "P 1.03 -0.73 -2.03", "P -0.07 2.38 -0.12", "P -2.27 -0.73 -0.11", "P 1.12 -0.81 1.97", "In 3.55 0.01 2.04", "In 3.50 0.03 -2.11", "In 1.14 -3.32 -2.11", "In -1.23 3.37 1.98", "In 2.32 3.37 -0.07", "In -3.59 0.03 1.98", "In -2.41 -3.32 -0.06", "In 1.17 -3.36 2.04", "In -0.03 0.01 4.11", "In -3.63 0.03 -2.15", "In -0.06 0.04 -4.22", "In -1.25 3.41 -2.16"]}}, "notes_on_the_results": {"doubts": ["So whatever happens over about 5 Å from a core may owe more to the cell than to a lone dislocation."]}, "run_times": ["r²SCAN relaxation of the host alone in the dipole's cell, with a search for lower electronic states, in our DFT code (560 atoms): 52 s on one H200.", "a search of a defect's sites and shapes, with the learned potential PET-OMat, 2 runs (560 to 576 atoms): 186 to 257 s each on 16 vCPUs (AMD EPYC, AMD EPYC 9755).", "r²SCAN relaxation of the defect in the dipole's cell, with a search for lower electronic states, in our DFT code, 11 runs (560 atoms): 94 to 183 s each on one H100.", "relaxations with a learned potential, and not DFT, 7 runs (560 to 576 atoms): 2 to 7 s each on one shared H100.", "HSE06 single point of the defect in the dipole's cell, with a search for lower electronic states, in our DFT code, 3 runs (560 atoms): 156 to 456 s each on one H100.", "HSE06 single point of the host alone in the dipole's cell, with a search for lower electronic states, in our DFT code (560 atoms): 99 s on one H200.", "r²SCAN relaxation of carriers that the clean core traps, in the dipole's cell, with a search for lower electronic states, in our DFT code, 2 runs (560 atoms): 76 to 107 s each on one H200.", "dielectric-dependent r²SCAN hybrid single point of the defect in the dipole's cell, with a search for lower electronic states, in our DFT code (560 atoms): 368 s on one H100.", "dielectric-dependent r²SCAN hybrid single point of the host alone in the dipole's cell, with a search for lower electronic states, in our DFT code (560 atoms): 132 s on one H200.", "r²SCAN relaxation of the host alone in the perfect supercell, with a search for lower electronic states, in our DFT code (576 atoms): 46 s on one H100.", "r²SCAN relaxation of the defect in the perfect supercell, with a search for lower electronic states, in our DFT code, 4 runs (576 atoms): 89 to 228 s each on one H100.", "HSE06 single point of the defect in the perfect supercell, with a search for lower electronic states, in our DFT code, 3 runs (576 atoms): 152 to 721 s each on one H100.", "HSE06 single point of the host alone in the perfect supercell, with a search for lower electronic states, in our DFT code (576 atoms): 111 s on one H200.", "dielectric-dependent r²SCAN hybrid single point of the defect in the perfect supercell, with a search for lower electronic states, in our DFT code (576 atoms): 572 s on one H100.", "dielectric-dependent r²SCAN hybrid single point of the host alone in the perfect supercell, with a search for lower electronic states, in our DFT code (576 atoms): 148 s on one H200."]}